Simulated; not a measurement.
{"formula": "C4S3Cl4", "space_group": "P-1", "property": "band gap", "method": {"name": "HSE06, without phonons or spin–orbit coupling, but for the values that name the coupling", "program": "dft", "known_error": ""}, "notes": ["HSE06's band edges were sought on its k-mesh, at points where the ground state's bands lie at or near their edges, and where its own levels pointed to a narrower gap. So a place that symmetry doesn't fix is usually taken from those bands, and is only rough.", "Coordinates of k are in the reciprocal axes of the conventional cell."], "structure": {"cell": {"a": 7.455, "b": 7.835, "c": 8.564, "alpha": 109.25, "beta": 103.42, "gamma": 97.31}, "sites": [["C", "2i", 0.159, 0.3276, 0.3608], ["C", "2i", 0.1888, 0.3925, 0.5457], ["C", "2i", 0.2251, 0.4669, 0.31], ["C", "2i", 0.2763, 0.5778, 0.625], ["S", "2i", 0.0439, 0.1076, 0.2143], ["S", "2i", 0.1161, 0.2569, 0.653], ["S", "2i", 0.3228, 0.6763, 0.4815], ["Cl", "2i", 0.2174, 0.4519, 0.107], ["Cl", "2i", 0.2589, 0.9644, 0.2298], ["Cl", "2i", 0.3362, 0.7108, 0.8382], ["Cl", "2i", 0.3573, 0.1628, 0.728]], "relaxed_in": "r²SCAN+rVV10", "starting_structure": "a measured one from the Crystallography Open Database"}, "values": {"band_gap_eV": 2.92, "gap_type": "indirect", "valence_top_at": "zone-boundary point k = (0, 0.5, −0.5)", "conduction_bottom_at": "Γ", "least_direct_gap_eV": 3.03, "least_direct_gap_at": "near k = (0.14, 0.02, −0.33)", "band_gap_with_spin_orbit_eV": 2.92}, "ground_state": {"method": "r²SCAN+rVV10", "program": "dft", "energy_above_hull_meV_per_atom": 218, "band_gap_eV": 1.93, "magnetic_order": "none"}, "notes_on_the_results": {"notes": ["Spin–orbit coupling doesn't change the gap in r²SCAN on this structure, and so is taken not to change HSE06's."]}, "run_times": {"this_property": ["HSE06 single point with band energies (22 atoms, 3×3×3 k-mesh, bands at 8 k-points): 26 s on 32 vCPUs (AMD EPYC).", "r²SCAN single point (22 atoms, 3×3×3 k-mesh): 11 s on 4 vCPUs (AMD EPYC).", "r²SCAN single point (22 atoms, 96 k-points): 14 s on 16 vCPUs (AMD EPYC).", "r²SCAN single point with band energies, 3 runs (22 atoms, 3×3×3 k-mesh): from 11 s (bands at 67 k-points) to 15 s (bands at 30 k-points) on 16 vCPUs (AMD EPYC), summing to 41 s.", "r²SCAN+SOC single point with band energies (22 atoms, 3×3×3 k-mesh, with a search for the band edges over many further k-points): 22 s on 16 vCPUs (AMD EPYC).", "Together these used 35 vCPU-minutes.", "Of these, the runs added for a study of the band edges with spin–orbit coupling (methods run: r²SCAN, r²SCAN+SOC) used 21 vCPU-minutes.", "A calculation may also rest on runs that weren't added for it."]}}